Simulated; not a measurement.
{"formula": "C7H6Cu2I2N2", "space_group": "P2_1/c", "property": "effective masses", "method": {"name": "r²SCAN+rVV10 without spin–orbit coupling or phonons, as the bare bands' conductivity masses, averaged over each edge's carriers at 300 K", "program": "The DFT code and BoltzTraP2 26.3.1"}, "notes": ["A carrier's mass is the harmonic mean over directions.", "The distance to the next band is the least at one k-point, among the states within 0.1 eV of the edge.", "Spin–orbit coupling on its heavy atoms can change the masses markedly.", "Values are capped at 50 mₑ. A heavier mass is only rough, and the interpolation's noise can make it far too light.", "Coordinates of k are in the reciprocal axes of the conventional cell.", "The remaining notes are on the crystal's structure and ground state.", "r²SCAN binds monovalent Cu in halides too weakly against divalent Cu and the metal, by 0.3 to 0.5 eV for each Cu atom in our tests against measurement. So it makes the real CuCl, CuBr and CuI unstable, and halides with less Cu too stable.", "r²SCAN+rVV10 puts Cu's and Ag's filled d levels too high, so such a compound's gap is typically 0.6 to 1.1 eV too narrow, and can close."], "caution": "Some of these results are doubtful; see the notes after them.", "values": {"electron_mass_mₑ": 3.2, "electron_masses_by_direction_mₑ": {"along b": 2.4, "at 3° from [101]": 2.6, "at 8° from [10−1]": 7.7}, "electron_density_of_states_mass_mₑ": 3.1, "effective_density_of_conduction_states_at_300_K_per_cm3": 1.4e+20, "conduction_bottom_at": "zone-boundary point k = (0.5, 0, 0)", "distance_to_the_next_conduction_band_eV": 0.0, "hole_mass_mₑ": 1.4, "hole_masses_by_direction_mₑ": {"along b": 0.48, "at 5° from c": "over 50", "at 5° from the normal to the bc plane": "over 50"}, "hole_density_of_states_mass_mₑ": 6.6, "effective_density_of_valence_states_at_300_K_per_cm3": 4.3e+20, "valence_top_at": "Γ", "distance_to_the_next_valence_band_eV": 0.0}, "structure": {"cell": {"a": 15.566, "b": 4.035, "c": 16.9, "beta": 110.39}, "sites": [["Cu", "4e", 0.0795, 0.0977, 0.2345], ["Cu", "4e", 0.1761, 0.5946, 0.2113], ["C", "4e", 0.1758, 0.6303, 0.549], ["C", "4e", 0.3082, 0.6538, 0.1159], ["C", "4e", 0.3138, 0.6965, 0.5426], ["C", "4e", 0.3842, 0.4962, 0.173], ["C", "4e", 0.3937, 0.699, 0.5236], ["C", "4e", 0.4644, 0.4971, 0.1549], ["C", "4e", 0.469, 0.6467, 0.0816], ["N", "4e", 0.2204, 0.6988, 0.1176], ["N", "4e", 0.2281, 0.5633, 0.5018], ["H", "4e", 0.1056, 0.5486, 0.5315], ["H", "4e", 0.2086, 0.0657, 0.9469], ["H", "4e", 0.3803, 0.1214, 0.7293], ["H", "4e", 0.3972, 0.5847, 0.4668], ["H", "4e", 0.467, 0.1382, 0.4302], ["H", "4e", 0.4751, 0.6225, 0.8019], ["I", "4e", 0.006, 0.1003, 0.3618], ["I", "4e", 0.2515, 0.1169, 0.3167]], "relaxed_in": "r²SCAN+rVV10", "starting_structure": "a measured one from the Crystallography Open Database"}, "ground_state": {"method": "r²SCAN+rVV10", "program": "dft", "energy_above_hull_meV_per_atom": 178, "magnetic_order": "none"}, "notes_on_the_results": {"notes": ["The valence band comes within 0.02 eV of its top at the zone-boundary point k = (0.5, 0, 0) too.", "Holes, whose edge lies at Γ: 0.48 mₑ along b, 1100 at 5° from c and 3800 at 5° from the normal to the bc plane, with a harmonic mean of 1.44. Their band comes within 0.02 eV of that edge at the zone-boundary point k = (0.5, 0, 0), where the gap counts as direct. Their density-of-states mass, with all bands and valleys, is 6.63 mₑ. Two bands meet at the edge, to within 5 meV.", "The remaining notes are on the crystal's structure and ground state.", "Its volume ends 6% smaller than in the measured structure from which it began. The calculation leaves out thermal and zero-point expansion."], "on_the_method": {"known_error": "We have no test on bands as narrow as its electrons', whose masses depend strongly on the functional, and whose real carriers often hop as small polarons, while in our tests the holes' masses of nine semiconductors were 13% off HSE06's."}}, "run_times": {"this_property": ["r²SCAN+rVV10 single point with band energies, 7 runs (76 atoms, 12 k-points): from 10 s (bands at 2 k-points) to 5.1 min (bands at 320 k-points) on 16 vCPUs, summing to 13 min.", "BoltzTraP2, band interpolation and Boltzmann transport (76 atoms, 17 bands, 263 irreducible k-points): 10 s on 4 vCPUs (AMD EPYC).", "Together these used 3.4 vCPU-hours."]}}